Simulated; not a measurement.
{"material": "NbGe₂ on CdZnTe₂(110)", "family": "semiconductors under one contact", "design": {"semiconductor": "CdZnTe2", "face": "(110)", "contact": "NbGe2"}, "name": "NbGe₂ on CdZnTe₂(110)", "semiconductor": "CdZnTe2", "semiconductor_face": "(110)", "contact": "NbGe2", "contact_structure": "CrSi₂ type", "contact_space_group": "P6_222", "spin": "none, so any magnetic order is left out", "terminating_element": null, "segregated_element": null, "method": "Periodic cells of alternating semiconductor and contact, each with two interfaces and its own orientation of the contact, which takes the strain. The learned potential PET-MAD chose each cell's endings and arrangement. Our DFT code then relaxed all but the semiconductor's middle in r²SCAN (PAW, 480 eV). A barrier joins r²SCAN's Fermi level to the bulk's HSE06 band edges through the electrostatic potential in that middle, with spin–orbit coupling in the valence edge. It and the interface energy are means of the cell's two interfaces. The interface energy is against the bulk semiconductor and the strained contact, whose strain energy is the learned potential's, at the chemical potentials given, which are in the middle of any range that is left free, and against the pure element for any added atoms. That with no reservoir has each cell at the potentials that favour it least, of those that the two crystals allow with the difference between the two mixed elements held as given. A relaxation has settled once its forces are under 0.12 eV/Å and the next step promises under 0.03 eV, or once they are under 0.35 eV/Å and two steps have gained under 0.03 eV.", "check_against_measurements": {"summary": "The calculated electron barriers were compared with 84 published values, for cleanly laid metals and a few silicides on 16 semiconductors, and their difference between two semiconductors under one contact was 0.42 eV off (root mean square), or 0.38 eV without two partly finished cases. Diamond, SiC, GaN and ZnO were then set aside, as their barriers had been 0.6 to 1.2 eV off in separate checks of changing the contact, and on the other eleven it was 0.30 eV off, against 0.58 eV for predicting none, with barriers that were 0.16 eV too low on average, and nearly 0.4 eV on ZnS, ZnTe and CdTe. The difference between two contacts on one III–V crystal was worse than predicting none, and so was that between two nitrides or other such compounds on Si or Ge. On Ge, counting a later comparison, six of the seven contacts that were calculated under 0.35 eV measure 0.49 to 0.60. The ordered alloys, InAs, GaSb, AlSb, AlP, BP, BAs, BeTe, CdSe, the polar faces of CdS, compound contacts on any of these but Si and Ge, hole barriers, interface energies and the effect of changing the face are unchecked.", "properties": {"electron barrier": {"bar": "missed, with an error in a change of 0.42 eV, against a bar of 0.40 and 1.50 for predicting no change, once two partly finished cases are counted", "least_change_taken_as_resolved": "0.45 eV"}}, "failed": {"a barrier's change between two contacts on one III–V crystal": "an error in a change of 0.22 eV, against a bar of 0.40 and 0.17 for predicting no change", "a barrier's change between two nitrides or other such compounds on Si or Ge": "an error in a change of 0.36 eV, against a bar of 0.40 and 0.26 for predicting no change"}}, "notes": ["with one cell, the barrier is that of the arrangement found, and another search could give a different one", "every interface is clean and at 0 K; the search lets the outer 3 to 4 Å of each crystal mix, which for a reactive metal can take up most or all of the contact, as that may be only 11 Å thick", "the search is short and can miss the lowest arrangement, and the barriers have no image lowering or band bending", "the k-mesh is shifted to leave out the zone's centre, so states at a band's very edge aren't sampled; a negative barrier means that the Fermi level lies in the band, and its size is rough", "VASP supplied the band edges' small steps from the k-mesh to the true extrema, and the spin–orbit shift", "the two mixed elements' chemical potentials differ as the energies of formation of CdTe and ZnTe do, or as nearly as the contact allows", "CdZnTe₂ is an ordered crystal, which stands for the alloy with equal parts", "a parent compound's calculated gap is 0.2 to 0.4 eV too narrow, so this crystal's is probably narrower than the real alloy's"], "electron_barrier_eV": 0.67, "hole_barrier_eV": 0.81, "hse06_band_gap_eV": 1.48, "interface_energy_J_per_m2": 1.52, "interface_energy_with_no_reservoir_J_per_m2": 1.52, "values_are": "means over the cells", "cells_without_a_result": 0, "barrier_standard_error_eV": 0.14, "barrier_standard_error_is": "from the 0.14 eV by which such a contact's cells usually scatter", "chemical_potentials_against_the_elements_eV": {"Cd": -0.56, "Zn": -0.56, "Te": -0.56, "Nb": -0.49, "Ge": -0.25}, "cells": [{"contact_face": "(0001)", "contact_strains_percent": [3.6, 2.5], "area_angstrom2": 114.0, "formula": "Cd28Ge80Nb40Te52Zn24", "electron_barrier_eV": 0.67, "hole_barrier_eV": 0.81, "interface_energy_J_per_m2": 1.52, "k_mesh": [4, 2, 1], "largest_force_eV_per_angstrom": 0.112, "relaxation_settled": true, "thickest_mixed_layer_angstrom": 0.0, "contact_atoms": 120, "contact_atoms_over_3.6_angstrom_from_the_semiconductors": 92, "structure_from_the_learned_potential": {"lattice_angstrom": [[-8.936, 0.0, 0.0], [-4.468, -12.753, 0.0], [-4.463, -3.844, 47.401]], "species": ["Nb", "Nb", "Ge", "Nb", "Ge", "Ge", "Ge", "Nb", "Ge", "Ge", "Ge", "Nb", "Ge", "Ge", "Ge", "Nb", "Ge", "Nb", "Ge", "Nb", "Ge", "Nb", "Nb", "Ge", "Ge", "Ge", "Ge", "Ge", "Ge", "Ge", "Te", "Cd", "Cd", "Cd", "Cd", "Te", "Te", "Te", "Zn", "Te", "Te", "Te", "Zn", "Te", "Zn", "Zn", "Cd", "Te", "Te", "Cd", "Cd", "Te", "Cd", "Te", "Zn", "Te", "Zn", "Te", "Zn", "Te", "Zn", "Te", "Te", "Cd", "Te", "Cd", "Te", "Cd", "Te", "Cd", "Zn", "Te", "Zn", "Te", "Zn", "Te", "Zn", "Te", "Te", "Cd", "Te", "Cd", "Te", "Cd", "Te", "Cd", "Zn", "Te", "Zn", "Te", "Zn", "Te", "Zn", "Te", "Te", "Cd", "Te", "Cd", "Te", "Cd", "Te", "Cd", "Zn", "Te", "Zn", "Te", "Zn", "Te", "Zn", "Te", "Te", "Cd", "Te", "Cd", "Te", "Cd", "Te", "Cd", "Zn", "Zn", "Zn", "Te", "Te", "Te", "Te", "Zn", "Te", "Te", "Te", "Cd", "Cd", "Cd", "Cd", "Te", "Ge", "Ge", "Ge", "Ge", "Ge", "Ge", "Ge", "Nb", "Ge", "Nb", "Ge", "Nb", "Nb", "Ge", "Nb", "Ge", "Ge", "Ge", "Nb", "Ge", "Ge", "Ge", "Ge", "Ge", "Ge", "Ge", "Nb", "Nb", "Nb", "Nb", "Ge", "Ge", "Ge", "Ge", "Ge", "Ge", "Ge", "Ge", "Ge", "Ge", "Nb", "Nb", "Nb", "Nb", "Nb", "Ge", "Ge", "Ge", "Ge", "Ge", "Ge", "Ge", "Ge", "Ge", "Ge", "Nb", "Nb", "Nb", "Nb", "Nb", "Nb", "Nb", "Nb", "Nb", "Nb", "Ge", "Ge", "Ge", "Ge", "Ge", "Ge", "Ge", "Ge", "Ge", "Ge", "Ge", "Ge", "Ge", "Ge", "Ge", "Ge", "Ge", "Ge", "Ge", "Ge", "Nb", "Nb", "Nb", "Nb", "Nb"], "cartesian_positions_angstrom": [[-9.292, -10.478, -19.316], [-9.315, -5.363, -19.278], [-6.355, -10.474, -19.298], [-4.844, -2.828, -19.278], [-7.842, -7.943, -19.255], [-1.857, -2.864, -19.266], [-7.844, -2.806, -19.257], [-0.332, -0.27, -19.259], [-6.345, -0.256, -19.244], [-10.787, -7.948, -19.223], [-3.3, -0.276, -19.247], [-4.826, -7.934, -19.193], [-6.398, -5.361, -19.192], [-12.148, -10.489, -19.135], [-3.279, -5.426, -19.104], [-4.93, -10.499, -17.146], [-6.383, -2.776, -17.117], [-4.811, -0.308, -17.106], [-3.296, -2.866, -17.088], [-4.904, -5.313, -17.059], [-6.415, -7.873, -17.055], [-9.318, -2.78, -17.075], [-9.278, -7.874, -17.023], [-7.622, -10.679, -16.98], [-1.853, -0.314, -17.008], [-7.694, -0.134, -16.927], [-7.842, -5.361, -16.914], [-10.671, -5.438, -16.853], [-3.168, -8.232, -16.861], [-10.122, -10.504, -16.708], [-4.588, -6.909, -14.76], [-12.397, -10.678, -14.772], [-6.366, -9.522, -14.604], [-6.348, -3.602, -14.559], [-2.285, -3.238, -14.506], [-4.499, -1.336, -14.423], [-8.745, -1.812, -14.378], [-8.977, -8.251, -14.212], [-8.909, -6.479, -12.32], [-6.663, -11.3, -12.33], [-2.156, -4.89, -12.278], [-11.269, -11.321, -12.312], [-8.953, -12.653, -12.239], [-6.726, -4.929, -12.174], [-0.053, -0.093, -12.166], [-4.423, -6.203, -12.126], [-6.704, -9.59, -10.08], [-4.462, -1.42, -10.047], [-4.472, -7.85, -10.072], [-11.17, -9.549, -10.08], [-2.254, -3.184, -10.019], [-8.929, -7.856, -10.025], [-6.68, -3.143, -9.979], [-8.951, -1.503, -9.958], [-8.942, -6.387, -7.805], [-11.169, -11.274, -7.841], [-4.471, -6.394, -7.812], [-6.702, -11.276, -7.825], [-4.465, 0.015, -7.792], [-6.701, -4.929, -7.81], [-8.936, 0.03, -7.777], [-2.248, -4.927, -7.818], [-8.936, -7.841, -5.585], [-11.169, -9.564, -5.585], [-4.468, -7.841, -5.585], [-6.702, -9.564, -5.585], [-4.468, -1.464, -5.585], [-6.702, -3.188, -5.585], [-8.936, -1.464, -5.585], [-2.234, -3.188, -5.585], [-8.936, -6.376, -3.351], [-11.169, -11.288, -3.351], [-4.468, -6.376, -3.351], [-6.702, -11.288, -3.351], [-4.468, 0.0, -3.351], [-6.702, -4.912, -3.351], [-8.936, 0.0, -3.351], [-2.234, -4.912, -3.351], [-8.936, -7.841, -1.117], [-11.169, -9.564, -1.117], [-4.468, -7.841, -1.117], [-6.702, -9.564, -1.117], [-4.468, -1.464, -1.117], [-6.702, -3.188, -1.117], [-8.936, -1.464, -1.117], [-2.234, -3.188, -1.117], [-8.936, -6.376, 1.117], [-11.169, -11.288, 1.117], [-4.468, -6.376, 1.117], [-6.702, -11.288, 1.117], [-4.468, 0.0, 1.117], [-6.702, -4.912, 1.117], [-8.936, 0.0, 1.117], [-2.234, -4.912, 1.117], [-8.936, -7.841, 3.351], [-11.169, -9.564, 3.351], [-4.468, -7.841, 3.351], [-6.702, -9.564, 3.351], [-4.468, -1.464, 3.351], [-6.702, -3.188, 3.351], [-8.936, -1.464, 3.351], [-2.234, -3.188, 3.351], [-8.936, -6.376, 5.585], [-11.169, -11.288, 5.585], [-4.468, -6.376, 5.585], [-6.702, -11.288, 5.585], [-4.468, 0.0, 5.585], [-6.702, -4.912, 5.585], [-8.936, 0.0, 5.585], [-2.234, -4.912, 5.585], [-8.922, -7.803, 7.833], [-11.131, -9.532, 7.775], [-4.475, -7.904, 7.75], [-6.722, -9.578, 7.809], [-4.458, -1.465, 7.838], [-6.689, -3.206, 7.826], [-8.924, -1.483, 7.794], [-2.231, -3.179, 7.819], [-8.88, -12.586, 9.912], [-4.498, -6.466, 9.935], [-8.94, -6.256, 10.006], [-11.183, -11.319, 9.961], [-2.32, -4.932, 10.071], [-6.609, -11.271, 10.074], [-6.643, -4.923, 10.073], [-8.899, -0.122, 10.103], [-8.962, -1.896, 11.99], [-4.22, -8.154, 12.181], [-8.954, -7.689, 12.188], [-10.757, -9.987, 12.34], [-6.717, -9.543, 12.253], [-6.37, -3.184, 12.373], [-3.49, -4.315, 12.523], [-4.558, -0.523, 12.557], [-1.175, -4.14, 14.484], [-3.144, -1.952, 14.605], [-6.111, -11.771, 14.612], [-12.293, -11.787, 14.692], [-3.217, -6.5, 14.715], [-7.611, -4.371, 14.742], [-6.31, -6.717, 14.779], [-9.28, -1.507, 14.801], [-6.398, -1.521, 14.825], [-9.397, -11.678, 14.838], [-7.785, -9.32, 14.831], [-4.857, -9.178, 14.855], [-9.281, -6.704, 14.881], [-10.856, -9.159, 14.903], [-4.922, -4.142, 14.916], [-7.729, -11.816, 16.87], [-3.207, -4.118, 16.915], [-10.869, -11.771, 16.984], [-4.809, -1.571, 16.973], [-1.874, -1.538, 16.985], [-7.756, -6.684, 17.022], [-10.798, -6.627, 17.032], [-6.344, -9.24, 17.023], [-3.386, -9.213, 17.037], [-7.833, -1.585, 17.03], [-6.36, -4.116, 17.066], [-4.81, -6.667, 17.041], [-9.294, -9.215, 17.054], [-4.836, -11.753, 17.072], [-9.276, -4.123, 17.089], [-5.556, -2.818, 19.23], [-1.142, -0.303, 19.247], [-10.06, -10.52, 19.229], [-5.579, -7.937, 19.251], [-10.044, -5.406, 19.26], [-8.526, -2.824, 19.265], [-4.058, -0.263, 19.193], [-4.067, -10.488, 19.272], [-8.522, -7.939, 19.259], [-4.046, -5.344, 19.21], [-2.592, -2.839, 19.256], [-7.062, -0.285, 19.255], [-7.08, -10.51, 19.244], [-11.522, -7.945, 19.258], [-7.055, -5.399, 19.275], [-1.85, -4.12, 21.471], [-6.311, -1.576, 21.47], [-6.332, -11.78, 21.479], [-10.777, -9.235, 21.466], [-6.32, -6.685, 21.488], [-3.342, -1.535, 21.455], [-12.265, -11.761, 21.486], [-7.803, -9.216, 21.474], [-3.341, -6.644, 21.459], [-7.794, -4.104, 21.483], [-4.827, -4.11, 21.475], [-9.295, -1.559, 21.48], [-9.296, -11.772, 21.48], [-4.834, -9.216, 21.487], [-9.294, -6.671, 21.488], [-9.295, -4.121, 23.691], [-4.822, -1.556, 23.696], [-4.83, -11.765, 23.698], [-9.298, -9.227, 23.705], [-4.823, -6.67, 23.696], [-3.326, -4.125, 23.689], [-7.797, -1.578, 23.698], [-7.809, -11.795, 23.729], [-3.321, -9.232, 23.697], [-7.812, -6.702, 23.72], [-1.858, -1.554, 23.689], [-10.772, -11.748, 23.711], [-6.327, -9.229, 23.703], [-10.793, -6.667, 23.699], [-6.312, -4.114, 23.7], [-5.558, -2.843, 25.922], [-1.13, -0.28, 25.915], [-10.047, -10.5, 25.975], [-5.594, -7.952, 25.909], [-10.06, -5.392, 25.922], [-8.523, -2.862, 25.917], [-4.044, -0.32, 25.99], [-4.052, -10.496, 25.931], [-8.516, -7.993, 25.971], [-4.061, -5.386, 25.917], [-2.592, -2.836, 25.909], [-7.057, -0.286, 25.907], [-7.067, -10.49, 25.947], [-11.528, -7.947, 25.931], [-7.057, -5.397, 25.912]]}, "structure_relaxed_in_r2scan": {"lattice_angstrom": [[-8.936, 0.0, 0.0], [-4.468, -12.753, 0.0], [-4.428, -3.834, 47.475]], "species": ["Nb", "Nb", "Ge", "Nb", "Ge", "Ge", "Ge", "Nb", "Ge", "Ge", "Ge", "Nb", "Ge", "Ge", "Ge", "Nb", "Ge", "Nb", "Ge", "Nb", "Ge", "Nb", "Nb", "Ge", "Ge", "Ge", "Ge", "Ge", "Ge", "Ge", "Te", "Cd", "Cd", "Cd", "Cd", "Te", "Te", "Te", "Zn", "Te", "Te", "Te", "Zn", "Te", "Zn", "Zn", "Cd", "Te", "Te", "Cd", "Cd", "Te", "Cd", "Te", "Zn", "Te", "Zn", "Te", "Zn", "Te", "Zn", "Te", "Te", "Cd", "Te", "Cd", "Te", "Cd", "Te", "Cd", "Zn", "Te", "Zn", "Te", "Zn", "Te", "Zn", "Te", "Te", "Cd", "Te", "Cd", "Te", "Cd", "Te", "Cd", "Zn", "Te", "Zn", "Te", "Zn", "Te", "Zn", "Te", "Te", "Cd", "Te", "Cd", "Te", "Cd", "Te", "Cd", "Zn", "Te", "Zn", "Te", "Zn", "Te", "Zn", "Te", "Te", "Cd", "Te", "Cd", "Te", "Cd", "Te", "Cd", "Zn", "Zn", "Zn", "Te", "Te", "Te", "Te", "Zn", "Te", "Te", "Te", "Cd", "Cd", "Cd", "Cd", "Te", "Ge", "Ge", "Ge", "Ge", "Ge", "Ge", "Ge", "Nb", "Ge", "Nb", "Ge", "Nb", "Nb", "Ge", "Nb", "Ge", "Ge", "Ge", "Nb", "Ge", "Ge", "Ge", "Ge", "Ge", "Ge", "Ge", "Nb", "Nb", "Nb", "Nb", "Ge", "Ge", "Ge", "Ge", "Ge", "Ge", "Ge", "Ge", "Ge", "Ge", "Nb", "Nb", "Nb", "Nb", "Nb", "Ge", "Ge", "Ge", "Ge", "Ge", "Ge", "Ge", "Ge", "Ge", "Ge", "Nb", "Nb", "Nb", "Nb", "Nb", "Nb", "Nb", "Nb", "Nb", "Nb", "Ge", "Ge", "Ge", "Ge", "Ge", "Ge", "Ge", "Ge", "Ge", "Ge", "Ge", "Ge", "Ge", "Ge", "Ge", "Ge", "Ge", "Ge", "Ge", "Ge", "Nb", "Nb", "Nb", "Nb", "Nb"], "cartesian_positions_angstrom": [[-9.332, -10.471, -19.338], [-9.376, -5.393, -19.34], [-6.427, -10.483, -19.307], [-4.896, -2.813, -19.302], [-7.849, -7.938, -19.295], [-1.946, -2.884, -19.265], [-7.896, -2.787, -19.281], [-0.39, -0.275, -19.286], [-6.392, -0.292, -19.263], [-10.833, -7.92, -19.234], [-3.338, -0.277, -19.261], [-4.87, -7.926, -19.256], [-6.413, -5.387, -19.318], [-12.208, -10.478, -19.181], [-3.282, -5.406, -19.081], [-4.961, -10.518, -17.197], [-6.479, -2.781, -17.119], [-4.846, -0.282, -17.133], [-3.382, -2.992, -17.073], [-5.058, -5.239, -17.12], [-6.41, -7.93, -17.102], [-9.364, -2.856, -17.114], [-9.267, -7.883, -17.075], [-7.632, -10.762, -16.928], [-1.901, -0.377, -17.046], [-7.682, 0.074, -16.885], [-7.755, -5.286, -17.001], [-10.187, -5.399, -16.654], [-3.172, -8.374, -16.895], [-10.079, -10.51, -16.659], [-4.481, -6.741, -14.9], [-12.449, -10.64, -14.759], [-6.344, -9.586, -14.622], [-6.214, -3.607, -14.575], [-2.22, -3.195, -14.523], [-4.455, -1.316, -14.42], [-8.684, -1.714, -14.459], [-8.9, -8.256, -14.226], [-8.9, -6.474, -12.365], [-6.663, -11.324, -12.294], [-2.147, -4.883, -12.281], [-11.287, -11.321, -12.305], [-8.968, -12.634, -12.221], [-6.725, -4.91, -12.183], [-0.058, -0.117, -12.158], [-4.43, -6.187, -12.131], [-6.714, -9.582, -10.089], [-4.466, -1.421, -10.031], [-4.477, -7.842, -10.07], [-11.173, -9.538, -10.096], [-2.267, -3.188, -10.025], [-8.931, -7.844, -10.04], [-6.677, -3.145, -9.988], [-8.954, -1.52, -9.944], [-8.941, -6.389, -7.818], [-11.17, -11.264, -7.844], [-4.473, -6.385, -7.817], [-6.7, -11.269, -7.819], [-4.467, 0.024, -7.795], [-6.702, -4.927, -7.805], [-8.935, 0.036, -7.785], [-2.245, -4.927, -7.813], [-8.936, -7.841, -5.585], [-11.169, -9.564, -5.585], [-4.468, -7.841, -5.585], [-6.702, -9.564, -5.585], [-4.468, -1.464, -5.585], [-6.702, -3.188, -5.585], [-8.936, -1.464, -5.585], [-2.234, -3.188, -5.585], [-8.936, -6.376, -3.351], [-11.169, -11.288, -3.351], [-4.468, -6.376, -3.351], [-6.702, -11.288, -3.351], [-4.468, 0.0, -3.351], [-6.702, -4.912, -3.351], [-8.936, 0.0, -3.351], [-2.234, -4.912, -3.351], [-8.936, -7.841, -1.117], [-11.169, -9.564, -1.117], [-4.468, -7.841, -1.117], [-6.702, -9.564, -1.117], [-4.468, -1.464, -1.117], [-6.702, -3.188, -1.117], [-8.936, -1.464, -1.117], [-2.234, -3.188, -1.117], [-8.936, -6.376, 1.117], [-11.169, -11.288, 1.117], [-4.468, -6.376, 1.117], [-6.702, -11.288, 1.117], [-4.468, 0.0, 1.117], [-6.702, -4.912, 1.117], [-8.936, 0.0, 1.117], [-2.234, -4.912, 1.117], [-8.936, -7.841, 3.351], [-11.169, -9.564, 3.351], [-4.468, -7.841, 3.351], [-6.702, -9.564, 3.351], [-4.468, -1.464, 3.351], [-6.702, -3.188, 3.351], [-8.936, -1.464, 3.351], [-2.234, -3.188, 3.351], [-8.936, -6.376, 5.585], [-11.169, -11.288, 5.585], [-4.468, -6.376, 5.585], [-6.702, -11.288, 5.585], [-4.468, 0.0, 5.585], [-6.702, -4.912, 5.585], [-8.936, 0.0, 5.585], [-2.234, -4.912, 5.585], [-8.917, -7.813, 7.811], [-11.128, -9.526, 7.779], [-4.48, -7.925, 7.726], [-6.728, -9.592, 7.826], [-4.458, -1.465, 7.829], [-6.702, -3.197, 7.83], [-8.924, -1.468, 7.8], [-2.225, -3.173, 7.83], [-8.886, -12.578, 9.903], [-4.512, -6.494, 9.915], [-8.942, -6.241, 9.975], [-11.179, -11.288, 9.967], [-2.333, -4.949, 10.051], [-6.595, -11.279, 10.083], [-6.639, -4.937, 10.034], [-8.868, -0.12, 10.142], [-8.874, -1.921, 11.986], [-4.163, -8.102, 12.2], [-8.899, -7.668, 12.169], [-10.48, -10.089, 12.376], [-6.659, -9.491, 12.258], [-6.314, -3.238, 12.382], [-3.531, -4.426, 12.526], [-4.456, -0.423, 12.666], [-1.129, -4.153, 14.407], [-3.058, -2.157, 14.583], [-5.657, -11.733, 14.417], [-12.158, -11.738, 14.773], [-3.242, -6.478, 14.678], [-7.631, -4.402, 14.71], [-6.334, -6.675, 14.762], [-9.226, -1.474, 14.823], [-6.366, -1.554, 14.873], [-9.473, -11.658, 14.868], [-7.818, -9.501, 14.808], [-4.849, -9.186, 14.886], [-9.298, -6.672, 14.881], [-10.892, -9.102, 14.86], [-4.952, -4.146, 14.954], [-7.732, -11.847, 16.873], [-3.233, -4.139, 16.927], [-10.857, -11.699, 17.079], [-4.829, -1.598, 17.032], [-1.893, -1.498, 16.964], [-7.773, -6.696, 16.992], [-10.822, -6.62, 17.023], [-6.392, -9.208, 17.006], [-3.353, -9.244, 17.037], [-7.814, -1.577, 17.054], [-6.398, -4.086, 17.074], [-4.827, -6.683, 17.017], [-9.336, -9.192, 17.06], [-4.835, -11.781, 17.097], [-9.323, -4.107, 17.081], [-5.59, -2.827, 19.254], [-1.166, -0.304, 19.265], [-10.078, -10.498, 19.272], [-5.616, -7.944, 19.254], [-10.079, -5.399, 19.258], [-8.549, -2.822, 19.264], [-4.067, -0.238, 19.201], [-4.085, -10.479, 19.274], [-8.545, -7.919, 19.258], [-4.072, -5.354, 19.212], [-2.603, -2.833, 19.258], [-7.086, -0.281, 19.289], [-7.089, -10.506, 19.249], [-11.549, -7.928, 19.272], [-7.098, -5.398, 19.278], [-1.884, -4.134, 21.487], [-6.341, -1.588, 21.498], [-6.358, -11.789, 21.487], [-10.819, -9.228, 21.496], [-6.359, -6.7, 21.502], [-3.345, -1.52, 21.469], [-12.277, -11.732, 21.496], [-7.809, -9.191, 21.484], [-3.352, -6.622, 21.476], [-7.802, -4.085, 21.489], [-4.84, -4.112, 21.496], [-9.307, -1.559, 21.51], [-9.299, -11.767, 21.505], [-4.848, -9.212, 21.513], [-9.314, -6.665, 21.508], [-9.31, -4.118, 23.713], [-4.83, -1.561, 23.721], [-4.842, -11.769, 23.715], [-9.307, -9.211, 23.72], [-4.846, -6.659, 23.718], [-3.341, -4.129, 23.726], [-7.805, -1.589, 23.729], [-7.806, -11.802, 23.756], [-3.335, -9.242, 23.732], [-7.824, -6.704, 23.753], [-1.887, -1.534, 23.728], [-10.807, -11.733, 23.726], [-6.357, -9.199, 23.737], [-10.825, -6.636, 23.728], [-6.346, -4.094, 23.728], [-5.607, -2.833, 25.969], [-1.145, -0.272, 25.967], [-10.055, -10.486, 25.97], [-5.63, -7.933, 25.96], [-10.086, -5.376, 25.967], [-8.537, -2.856, 25.967], [-4.056, -0.33, 26.015], [-4.071, -10.505, 25.962], [-8.509, -7.995, 26.03], [-4.086, -5.386, 25.96], [-2.602, -2.835, 25.958], [-7.077, -0.29, 25.938], [-7.08, -10.489, 25.978], [-11.567, -7.938, 25.962], [-7.072, -5.401, 25.952]]}}], "run_times": ["structure search with the learned potential PET-MAD (224 atoms): 1,279 s on 16 vCPUs (AMD EPYC).", "r²SCAN relaxation in our DFT code (224 atoms): 943 s on 60 vCPUs (Intel Xeon).", "r²SCAN single point in our DFT code (224 atoms): 2,083 s on 60 vCPUs (Intel Xeon)."]}